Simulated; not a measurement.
{"step": "HfCpNCl* → HfNCl* + (Cp)*", "abbreviations": {"Cp": "cyclopentadienyl, C5H5"}, "face": "HfN(100)", "about": "Part of a network of reactions for the thermal atomic layer deposition of HfN on itself. The slab was cut from the crystal at rev-vdW-DF2's lattice (a = 4.529 Å), and is 6.9 Å thick, with its lowest 50% of atoms held and Hf and N outermost. In rev-vdW-DF2 it had the lowest surface energy of 6 endings with the film's own formula, of 6 low-index faces that aren't polar, each in its smallest cell. In rev-vdW-DF2's tests of this slab with Cl, CO and an adatom, a finer k-mesh than the energies' moved an energy of adsorption by up to 0.02 eV (1.1%), a wider cell (where the site was the same) by 0.01 eV (0.6%), and more held layers by 0.07 eV (3.0%), where the percentages are of those energies' mean size. Its low work function can bring the program's warning of density in the vacuum, but 7.5 Å more vacuum moved the energies of NH₃, NH₂ and Br by at most 0.001 eV (0.1% of their binding). Vibrations are taken on a rigid slab, so by the reduced mass the stretch of a bond to one of its N, other than H's, can be a quarter or more too low.", "method": "Plane-wave PAW DFT in our DFT code. rev-vdW-DF2 made the structures and vibrations, from starts that learned potentials proposed, and r²SCAN+rVV10, optB88-vdW and RPBE are single points on those structures. optB88-vdW is close kin to rev-vdW-DF2, so their agreement shows little, and RPBE has no dispersion, so it binds large fragments too weakly. A star marks what is adsorbed. Each fragment is alone in its cell on a clean face, where a film that grows is crowded and rough. Energies are electronic, with no zero-point energy unless they say so. The slab is Hf40N40, with its lowest 40 atoms held, in a cell of 1.03 nm² by 25 Å, with a dipole correction. Its k-mesh is 2×2 shifted for structures and 3×3 for energies, which are extrapolated from a Gaussian smearing of 0.2 eV. Each energy had a search for lower electronic states. rev-vdW-DF2's also tested for a magnet, and the other methods have spin only where it found one. Wavenumbers are with the slab held still, so by the reduced mass the stretch of a bond to one of its atoms is too low, by up to about half where that atom is much the lighter. Reactants and products are each at their lowest found, and apart, from runs that aren't among those timed here. Atoms count as bonded within 1.22 times the sum of their covalent radii plus 0.1 Å, and hollows of different stacking aren't told apart.", "search": "The learned potential PET-MAD began 32 scans, and refined the lowest. Another learned potential climbed from 32 copies of the lowest tops. DFT tried 1 of the lowest paths, and a lower one may exist. Moves between sites and conformers are taken to be faster than the step. One calculator jumped between all these structures, which is the likely cause of any warning on its trajectory's energy.", "known_errors": ["Against 15 barriers of small molecules on Ru, Rh, Ir and NiAl, derived from measurements (three are those of functionals that match molecular beams, one of them RPBE), the mean absolute error was 0.41 eV (46% of the mean size) in rev-vdW-DF2, 0.50 (55%) in r²SCAN+rVV10, 0.35 (39%) in optB88-vdW and 0.16 (18%) in RPBE. On average rev-vdW-DF2 put the 7 from the gas 0.56 eV (77%) too low, the 5 splittings on the surface 0.29 eV (31%) too low and the 3 recombinations 0.28 eV (22%) too high. In rev-vdW-DF2, 29 differences between them of over 0.2 eV (0.87 on average) were 58% off, and 86% had the right sign. So rev-vdW-DF2 missed our pass mark (0.2 eV and 25%, with differences under 50% off and 85% right in sign). RPBE met it. Trends between faces are barely tested. No measured case had a halogen, a precursor or a large ligand, or was on Mo or a silicide.", "In all 26 whole reactions that were checked against tabulated enthalpies (of metal halides, carbonyls and RuO₄), all four methods put the way from the gaseous precursor to the film too far uphill, by a mean 1.6 to 1.9 eV a molecule (47% to 57% of the mean size). Their spread doesn't show this error, and how it's shared among the steps is unknown.", "A random 162 steps were searched again on PET-MAD alone, about three times as hard and from another seed. In rev-vdW-DF2 its top was over 0.1 eV lower (about 14% of a typical barrier) in 24, and that much higher in 11. Only 10 of the lower ones were converged saddles that lead to the products, and those were at most 0.5 eV lower.", "As a test of the program alone, VASP made r²SCAN+rVV10 single points on the same structures for 1099 steps of smaller fragments without spin. Its barriers differed from our DFT code's by a mean 0.004 eV (0.6% of their mean size), and by at most 0.03."], "outcome": "The top is a saddle that was converged on DFT's forces, with a negative curvature along its mode. DFT relaxations from its two sides gave the structures before and after it. Those could stop at 0.05 eV/Å, so either may be a shelf and no true minimum. It's the highest point of a path of several stages, not all of which DFT followed.", "top_above_the_reactants_eV": {"rev-vdW-DF2": 1.47, "r²SCAN+rVV10": 1.47, "optB88-vdW": 1.35, "RPBE": 1.66, "range": "0.31 eV, 21% of their mean size (0.12 eV without RPBE)"}, "reaction_energy_eV": {"rev-vdW-DF2": 0.53, "r²SCAN+rVV10": 0.44, "optB88-vdW": 0.41, "RPBE": 0.69, "range": "0.28 eV, 54% of their mean size (0.12 eV without RPBE)", "signs": "agree"}, "rates": {"about": "By transition-state theory, at kT/h over the highest in free energy of the top and the two sides, with no tunnelling, diffusion or count of equivalent paths. Where two fragments meet, a constant is per site, and is to be multiplied by both coverages. The adsorbate's atoms vibrate harmonically on a rigid slab, with imaginary modes and those under 50 cm⁻¹ raised to that, which understates the entropy of what is loosely bound.", "°C": [200, 300, 400], "forward": {"rev-vdW-DF2_zero_point_change_to_the_top_eV": -0.05, "rev-vdW-DF2_prefactor_over_the_top_at_300_°C_per_s": "8.9e+12", "log10_rate_constant_per_s": {"rev-vdW-DF2": [-2.3, 0.4, 2.3], "r²SCAN+rVV10": [-2.3, 0.4, 2.3], "optB88-vdW": [-1.0, 1.5, 3.2], "RPBE": [-4.2, -1.2, 0.9], "range": [3.2, 2.7, 2.3], "range_without_RPBE": [1.3, 1.1, 0.9]}}, "backward": {"rev-vdW-DF2_zero_point_change_to_the_top_eV": 0.0, "rev-vdW-DF2_prefactor_over_the_top_at_300_°C_per_s": "1.3e+12", "log10_rate_constant_per_s": {"rev-vdW-DF2": [2.1, 3.8, 5.1], "r²SCAN+rVV10": [1.1, 3.0, 4.4], "optB88-vdW": [2.1, 3.8, 5.1], "RPBE": [1.8, 3.6, 4.9], "range": [1.0, 0.8, 0.7], "range_without_RPBE": [1.0, 0.8, 0.7]}}}, "in_rev-vdW-DF2": {"apart": {"HfCpNCl*": "Hf to 4 Hf and 1 N; Cl to 1 Hf; N to 1 Hf", "HfNCl*": "Hf to 4 Hf and 1 N; Cl to 1 Hf; N to 1 Hf", "(Cp)*": "C to 1 Hf (×2)"}, "along_the_path": {"before": {"eV_against_the_top_on_the_structures_mesh": -0.41, "parting_Hf1–C4_Å": 2.26, "bonded": "Hf to 4 Hf and 1 N; C to 1 Hf; C to 2 Hf; Cl to 1 Hf; N to 1 Hf"}, "top": {"eV_against_the_top_on_the_structures_mesh": 0.0, "parting_Hf1–C4_Å": 3.03, "bonded": "Hf to 4 Hf and 1 N; C to 1 Hf; Cl to 1 Hf; N to 1 Hf"}, "after": {"eV_against_the_top_on_the_structures_mesh": 0.0, "parting_Hf1–C4_Å": 3.24, "bonded": "Hf to 4 Hf and 1 N; C to 1 Hf; Cl to 1 Hf; N to 1 Hf"}}, "at_the_top": {"bonds_to_the_slab_Å": {"Hf1–N(s)": [2.08], "Hf1–Hf(s)": [2.96, 3.12, 3.21, 3.21], "C10–Hf(s)": [2.43], "Cl12–Hf(s)": [2.69], "N13–Hf(s)": [1.96]}, "own_bonds_Å": {"C2–C4": 1.41, "C4–C6": 1.43, "C6–C8": 1.39, "C2–C10": 1.44, "C8–C10": 1.45, "Hf1–Cl12": 2.59, "Hf1–N13": 1.91}, "bader_charge_e": -1.29, "bader_charges_e": {"Hf1": 1.49, "C2": -0.12, "C4": -0.12, "C6": -0.03, "C8": -0.11, "C10": -0.31, "Cl12": -0.75, "N13": -1.42}, "work_function_eV": {"clean": 2.87, "with_it": 3.93}, "d_band_centre_of_the_bonded_atoms_when_clean_eV": 1.44, "largest_move_of_a_slab_atom_Å": 0.33, "wavenumbers_cm-1": "15 53 74 77 84 100 109 146 164 176 208 247 254 583 605 619 642 714 726 731 784 815 845 873 973 983 1024 1060 1104 1228 1305 1356 1395 1440 3005 3028 3109 3118 3150", "structure_Å": "Hf1 0.00 0.00 2.07; C2 3.14 -2.38 2.69; H3 3.99 -1.71 2.66; C4 1.87 -2.08 3.23; H5 1.64 -1.13 3.72; C6 1.12 -3.28 3.33; H7 0.09 -3.35 3.68; C8 1.90 -4.33 2.87; H9 1.64 -5.39 2.89; C10 3.18 -3.80 2.43; H11 4.11 -4.38 2.50; Cl12 1.37 2.12 2.64; N13 -1.05 -1.59 2.08; Hf(s) -2.01 1.12 -0.05; Hf(s) -0.99 -2.06 0.18; Hf(s) 2.20 -1.04 -0.03; Hf(s) 1.15 2.14 -0.04; N(s) 0.11 0.04 -0.01; Hf(s) 3.13 -4.03 0.01"}}, "doubts": ["Some of these results are doubtful; see the notes after them."], "notes_on_the_results": {"doubts": ["On a rigid slab the saddle has no imaginary mode, so its lowest one is left out of the rates."]}, "run_times": ["a search for a fragment's poses with the learned potential PET-MAD (93 atoms): 676 s on 16 vCPUs (AMD EPYC).", "a search for a step's saddles with the learned potential PET-MAD (93 atoms): 1,403 s on 16 vCPUs (AMD EPYC).", "rev-vdW-DF2 search for a saddle and its ends in our DFT code, with the learned potential PET-MAD choosing the steps (93 atoms): 4,702 s on 16 vCPUs (AMD EPYC).", "rev-vdW-DF2 relaxation of a slab in our DFT code (80 atoms): 41 s on 16 vCPUs (AMD EPYC).", "rev-vdW-DF2 single point on a slab in our DFT code, with a search for lower electronic states, 3 runs (80 to 93 atoms): 50 to 663 s each on 16 vCPUs (AMD EPYC, Intel Xeon).", "r²SCAN+rVV10 single point on a slab in our DFT code, with a search for lower electronic states, 2 runs (80 to 93 atoms): 185 to 403 s each on 16 vCPUs (AMD EPYC, Intel Xeon).", "optB88-vdW single point on a slab in our DFT code, with a search for lower electronic states, 2 runs (80 to 93 atoms): 68 to 82 s each on 16 vCPUs (AMD EPYC).", "RPBE single point on a slab in our DFT code, with a search for lower electronic states, 2 runs (80 to 93 atoms): 60 to 125 s each on 16 vCPUs (AMD EPYC, Intel Xeon).", "searches for saddles and their ends with a learned potential, and not DFT (93 atoms): 29 s on one shared H100.", "rev-vdW-DF2 force constants of an adsorbate by finite differences in our DFT code, 3 runs (93 atoms): 832 to 1,756 s each on 16 vCPUs (AMD EPYC, Intel Xeon)."]}